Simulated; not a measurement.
{"formula": "La2Pd3AuGe4", "space_group": "P-4m2", "property": "plasma frequency and Fermi velocity", "method": {"name": "r²SCAN", "program": "The DFT code and BoltzTraP2 26.3.1", "known_error": "In our tests on 28 metals, its plasma frequencies missed the measured ones by 13% in the median and were mostly too high, most of all in the magnets Fe and FeSn, at 1.7 and 2.6 times the measured."}, "notes": ["BoltzTraP2 interpolated the bands from 1672 irreducible k-points. The sums over the Fermi surface are at 300 K, without spin–orbit coupling. The plasma frequency is Drude's, unscreened. All electrons are taken to have one mean free path λ, which isn't calculated. Correlations that make electrons heavier are left out."], "structure": {"cell": {"a": 4.408, "c": 10.187}, "sites": [["La", "2g", 0, 0.5, 0.2537], ["Pd", "1a", 0, 0, 0], ["Pd", "2g", 0, 0.5, 0.6207], ["Au", "1b", 0.5, 0.5, 0], ["Ge", "1c", 0.5, 0.5, 0.5], ["Ge", "1d", 0, 0, 0.5], ["Ge", "2g", 0, 0.5, 0.8642]], "relaxed_in": "r²SCAN", "starting_structure": "a calculated one from the Alexandria database"}, "values": {"plasma_frequency_eV": 4.74, "rms_fermi_velocity_1e5_m_per_s": 6.3, "resistivity_times_mean_free_path_1e-16_ohm_m2": 14.2, "lowest_plasma_frequency_eV": 3.74, "highest_plasma_frequency_eV": 5.17, "resistivity_times_mean_free_path_along_best_axis_1e-16_ohm_m2": 12.1, "resistivity_times_mean_free_path_along_worst_axis_1e-16_ohm_m2": 21.5}, "ground_state": {"method": "r²SCAN", "program": "dft", "energy_above_hull_meV_per_atom": 3, "magnetic_order": "none"}, "notes_on_the_results": {"notes": ["The plasma frequency is 5.17 eV in the ab plane and 3.74 along c, with a root mean square of 4.74. On their own k-mesh, these sums have 0.43 states per eV and atom at the Fermi level.", "The resistivity times λ is 12.1 × 10⁻¹⁶ Ω m² in the ab plane and 21.5 along c, with a harmonic mean of 14.2."]}, "run_times": {"this_property": ["r²SCAN single point with band energies (10 atoms, 256 k-points, bands at 50 k-points): 29 s on 4 vCPUs (AMD EPYC).", "r²SCAN single point with band energies, 9 runs (10 atoms, 256 k-points): from 18 s (bands at 115 k-points) to 47 s (bands at 836 k-points) on 16 vCPUs (AMD EPYC), summing to 5.2 min.", "BoltzTraP2, band interpolation and Boltzmann transport, 5 runs (10 atoms, 6 bands): from 4 s (50 irreducible k-points) to 23 s (1,672 irreducible k-points) on 4 vCPUs (Intel Xeon), summing to 49 s.", "Together these used 89 vCPU-minutes."]}}